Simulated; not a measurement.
{"formula": "CaCoSnO4", "space_group": "Imma", "property": "band gap", "method": {"name": "HSE06, without phonons or spin–orbit coupling, but for the values that name the coupling", "program": "dft", "known_error": "In our tests on 44 magnetic insulators of 3d metals, HSE06 missed the measured gap, mostly an edge of absorption, by 0.7 eV on average, and was usually too wide."}, "notes": ["Whether the gap is direct is judged in the zone of the magnetic cell, which is twice as large as the crystal's primitive cell and folds its bands.", "Excitations within a partly filled d shell can absorb light far below this gap.", "That is with the moments along c, and is only an estimate, since a magnet's band edges may be other states in the two methods.", "The remaining notes are on the crystal's structure and ground state.", "r²SCAN+U can choose the wrong magnetic order, or give one to a crystal that really has none."], "values": {"band_gap_eV": 3.16, "gap_type": "indirect", "least_direct_gap_eV": 3.2, "band_gap_with_spin_orbit_eV": 3.15, "sizes_of_the_largest_moments_within_atomic_spheres_μB": {"Co": 2.65}}, "structure": {"cell": {"a": 6.32, "b": 6.333, "c": 9.224}, "sites": [["Ca", "4e", 0, 0.25, 0.6359], ["Co", "4c", 0.25, 0.25, 0.25], ["Sn", "4a", 0, 0, 0], ["O", "8h", 0, 0.0285, 0.2211], ["O", "8i", 0.2182, 0.25, 0.0076]], "relaxed_in": "r²SCAN+U (U = 2.3 eV on Co)", "starting_structure": "a calculated one from the Alexandria database"}, "ground_state": {"method": "r²SCAN+U", "program": "dft", "energy_above_hull_meV_per_atom": 57, "band_gap_eV": 2.29, "band_gap_with_spin_orbit_eV": 2.28, "magnetic_order": "antiferromagnetic"}, "notes_on_the_results": {"notes": ["The gap with spin–orbit coupling is HSE06's, less the 0.01 eV that the coupling takes from the gap in r²SCAN+U on this structure."]}, "run_times": {"this_property": ["HSE06 single point with band energies (28 atoms, 24 k-points, bands at 4 k-points, spin-polarised): 91 s on 16 vCPUs (AMD EPYC)."]}}